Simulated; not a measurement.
{"formula": "Ba4YMn3O12", "space_group": "R-3m", "property": "magnetic ground state among collinear orders", "method": {"name": "r²SCAN+U (U = 1.7 eV on Mn)", "program": "dft", "known_error": "On oxides and halides with a U in our tests, it told rightly whether a magnet has a net moment or is an antiferromagnet in 158 of 184, missed measured ordered moments by 0.3 μB on average, and gave an order to 10 of 11 that really have none. Its competing phases and elements may have used one too. Put on one zero, their energies agreed within 0.13 meV per atom in nine of ten, but about one magnetic run in fifty ended in another state."}, "notes": ["The moments are spins alone, and a site's is that within a sphere whose radius is about 0.4 of its atom's shortest bond.", "A label such as Mn1 counts that element's sites, in the structure's order."], "caution": "Some of these results are doubtful; see the notes after them.", "structure": {"cell": {"a": 5.81, "c": 28.509}, "sites": [["Ba", "6c", 0, 0, 0.1304], ["Ba", "6c", 0, 0, 0.2834], ["Y", "3a", 0, 0, 0], ["Mn", "3b", 0, 0, 0.5], ["Mn", "6c", 0, 0, 0.4114], ["O", "18h", 0.1462, 0.8538, 0.4579], ["O", "18h", 0.1548, 0.8452, 0.622]], "relaxed_in": "r²SCAN+U (U = 1.7 eV on Mn)", "starting_structure": "a guess, made by putting other elements into another crystal's structure, and relaxing or resizing it with learned potentials"}, "values": {"magnetic_order": "antiferromagnetic", "kind_of_order_is_decided_in_this_method": false, "net_moment_μB_per_formula_unit": 0.0, "site_moments_μB": {"Mn1": [2.54, -2.54], "Mn2": [2.41, -2.41], "O1": [0.05, -0.05], "O2": [0.08, -0.08, 0.0]}, "list_of_orders": [{"order": "spins opposed in all of the Mn1–Mn2 pairs at 2.55 Å and none of the Mn2–Mn2 pairs at 5.56 Å", "energy_meV_per_magnetic_atom": -1.1}, {"order": "parallel spins", "energy_meV_per_magnetic_atom": 0}, {"order": "the ground state's order (spins opposed in all of the Mn1–Mn2 pairs at 2.55 Å and 2/3 of the Mn2–Mn2 pairs at 5.56 Å)", "energy_meV_per_magnetic_atom": 1.8}]}, "ground_state": {"method": "r²SCAN+U", "program": "dft", "energy_above_hull_meV_per_atom": 12}, "notes_on_the_results": {"notes": ["By their coarse meshes of k-points, the list's energies can be several meV off.", "The magnetic order is undecided, since the lowest states are too close to rank with confidence. One of them has a net moment of 2.0 μB per formula unit, and the values are for another. Spins are opposed in all of the Mn1–Mn2 pairs at 2.52 Å.", "This is the lowest state found from 21 collinear starts. The list's distances and energies, per Mn, are from rougher runs with fewer k-points, on the structure relaxed from parallel spins. With the two compared states relaxed and with the full k-points, this state lies 4.3 meV per Mn below parallel spins. The order that is lowest in the list ends 0.3 meV per Mn above this one. The list leaves out further states, from +1.9 up.", "In its magnetic order, a distortion strains the crystal by up to 0.5% and shifts atoms by up to 0.02 Å, which is averaged out in the structure that is given.", "The electrons with a U may settle in several states, and this is the lowest that a search found in this cell.", "The ground state's Fermi level lies about 0.1 eV below a gap of about 2.8 eV, with 2 holes between them for every 40 atoms. A functional without exact exchange, or a high symmetry, can spread out a carrier that the real crystal traps.", "The crystal comes out as a metal with its U, which suits insulators: a U favours moments, and an order of charges or orbitals that would open a gap can be missed."]}}